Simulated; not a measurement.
{"formula": "Rb2MoAs2O9", "space_group": "P-1", "property": "large polarons", "method": {"name": "r²SCAN, by Fröhlich's model and Feynman's solution of it, from the band masses, the Born charges and the vibrations at Γ", "program": "dft", "known_error": "In our tests on six simple semiconductors and halides, the electrons' coupling lay within 20% of the value that follows from measurements in five (listed by Devreese, arXiv:cond-mat/0004497) and was half of it in CuCl (whose measured phonon we took from memory), and holes, edges of d or f bands and compounds of Pb, Bi or Po weren't tested."}, "notes": ["Spin–orbit coupling is left out. Where an edge is made of the levels of As, other than s levels, it can change that carrier's mass severalfold, and the other values change with the mass.", "Masses are in electron masses, at the polar phonons' energy from each band edge, and α is the Fröhlich coupling. The model leaves out short-range forces, which can trap a carrier whatever its α.", "Here k is in the reciprocal vectors of the cell that is given.", "The remaining notes are on the crystal's structure and ground state.", "In a wide-gap oxide of Ti, V, Nb, Ta, Mo or W, the gap in r²SCAN is typically 0 to 15% below the measured edge of absorption, by our tests."], "structure": {"cell": {"a": 7.638, "b": 7.589, "c": 9.003, "alpha": 70.05, "beta": 76.91, "gamma": 88.49}, "sites": [["Rb", "2i", 0.0723, 0.2618, 0.1588], ["Rb", "2i", 0.1888, 0.3249, 0.6252], ["Mo", "2i", 0.4286, 0.7295, 0.7511], ["As", "2i", 0.314, 0.8506, 0.4028], ["As", "2i", 0.329, 0.6694, 0.1383], ["O", "2i", 0.1114, 0.7488, 0.4788], ["O", "2i", 0.1228, 0.7109, 0.1175], ["O", "2i", 0.2734, 0.5417, 0.8378], ["O", "2i", 0.2941, 0.9166, 0.7273], ["O", "2i", 0.3292, 0.0838, 0.3535], ["O", "2i", 0.3486, 0.4492, 0.2611], ["O", "2i", 0.419, 0.8185, 0.2182], ["O", "2i", 0.4578, 0.7379, 0.5219], ["O", "2i", 0.4862, 0.7215, 0.9582]], "relaxed_in": "r²SCAN", "starting_structure": "a calculated one from the Materials Project"}, "values": {"electron_frohlich_coupling": null, "electron_polaron_binding_meV": null, "electron_polaron_mass_m_e": null, "hole_frohlich_coupling": 12.8, "hole_polaron_binding_meV": null, "hole_polaron_mass_m_e": null, "mean_longitudinal_polar_phonon_meV": 44}, "ground_state": {"method": "r²SCAN", "program": "dft", "energy_above_hull_meV_per_atom": 0, "magnetic_order": "none"}, "notes_on_the_results": {"notes": ["ε∞ is 2.89 and ε₀ is 8.84, and 1/ε∞ − 1/ε₀, as a mean over directions, is 0.229. The longitudinal polar modes that screen most lie between 14 and 116 meV. One mean stands for them only roughly.", "Electrons, at the zone-boundary point k = (0, 0.5, 0.5): the conductivity mass is 4.0, and α uses ⟨√m⟩² = 6.9. Summed over the polar modes, α is 11.69, and with a mean phonon of 41 meV the length √(ħ/2mω) is 3.7 Å. The polaron is bound by 720 meV, and its mass is 2700. With the band's anisotropy, the coupling adds to the polaron's mass, to first order, as α = 19.78 would in a round band. By direction and band, the masses run from about 1.3 to 80 or more, so one mass stands for them only roughly. The polaron's binding and mass are unsure, since so strongly coupled a carrier may well trap itself and hop, which a large polaron's model doesn't describe. Many carriers would lie further from the edge than the band was followed, so the conductivity mass and the polaron's mass are rough. None of these numbers for the electrons counts as a value, since in r²SCAN another valley at a point near k = (0.18, 0.28, 0.4), or a flat stretch of the band, lies within 0.05 eV of their edge, and the model leaves that out.", "Holes, at the zone-boundary point k = (0.5, 0.5, 0.5): the conductivity mass is 12, and α uses ⟨√m⟩² = 8.7. Summed over the polar modes, α is 12.76, and with a mean phonon of 44 meV the length √(ħ/2mω) is 3.2 Å. The polaron is bound by 881 meV, and its mass is 5700. With the band's anisotropy, the coupling adds to the polaron's mass, to first order, as α = 14.72 would in a round band. By direction and band, the masses run from about 4.0 to 18 or more, so one mass stands for them only roughly. The polaron's binding and mass count as no value, since so strongly coupled a carrier may well trap itself and hop, which a large polaron's model doesn't describe. Many carriers would lie further from the edge than the band was followed, so the conductivity mass and the polaron's mass are rough.", "Each band within 0.12 eV of an edge is calculated out to 0.4 Å⁻¹ from it, and interpolated smoothly between the calculated directions. The conductivity mass is from the carriers' mean squared speed in those bands, by Boltzmann's weights. Their kT is set to two fifths of the phonons' energy, so that a parabolic band's current would be carried at that energy.", "For the coupling and the range of masses, a band is taken as a parabola in each direction, which understates α and the polaron's mass where it flattens further out. Where it doesn't reach the phonons' energy, the parabola is fitted where it comes nearest to that, and is rough. In the coupling, a split-off band counts by its Boltzmann factor at 300 K, or is left out if it's over 0.04 eV away and flat in some direction. A polaron's mass is the conductivity mass times the factor that Feynman's whole solution gives for the ellipsoid that best fits its band."]}, "run_times": {"this_property": ["r²SCAN DFPT Γ-point phonons, permittivity and Born charges with their ground state (28 atoms, 3×3×3 k-mesh, further k-points of its own for the field's response): 7 s on one H100 GPU.", "r²SCAN single point with band energies, 4 runs (28 atoms, 3×3×3 k-mesh): from 9 s (bands at 15 k-points) to 78 s (bands at 189 k-points) on 16 vCPUs, summing to 2.7 min.", "Together these used 43 vCPU-minutes and 7 s of an H100."]}}